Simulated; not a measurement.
{"formula": "BaCo2Ga2", "space_group": "Fddd", "property": "magnetic ordering temperature, exchange couplings and magnons", "method": {"name": "r²SCAN linear response, with a classical Monte Carlo", "program": "The DFT code and UppASD 6.0.2"}, "notes": ["The spins are turned slightly, with all the electrons free to relax, and the energy is mapped on E = −Σ J e·e over pairs of unit vectors, so a positive J favours parallel spins.", "The Curie–Weiss temperature is much rougher than an ordering temperature, and can have the wrong sign where couplings compete.", "A coupling's neighbours are the number of such pairs that an atom of its first site has, on average.", "The remaining notes are on the crystal's structure and ground state.", "r²SCAN puts the magnetic metals Cr, Fe and Co too low in energy beside many of their compounds, so one that has been made can seem unstable, most of all where that element is among its competing phases.", "r²SCAN can give a metal moments that are too large, or that the real one lacks, and can choose the wrong order."], "caution": "Some of these results are doubtful; see the notes after them.", "structure": {"origin_choice": 2, "cell": {"a": 6.137, "b": 10.593, "c": 12.384}, "sites": [["Ba", "8a", 0.125, 0.125, 0.125], ["Co", "16g", 0.125, 0.125, 0.5081], ["Ga", "16f", 0.125, 0.445, 0.125]], "relaxed_in": "r²SCAN", "starting_structure": "a guess, made by putting other elements into a known structure and scaling its cell"}, "values": {"neel_temperature_K": 229, "mean_field_temperature_K": 439, "curie_weiss_temperature_K": -732, "model_keeps_the_order": true, "magnon_bandwidth_meV": 300, "fastest_magnon_speed_km_per_s": 130, "mean_spins_with_what_they_induce_μB": {"Co": 0.79}, "chief_couplings": [{"pair": "Co–Co", "distance_Å": 2.89, "neighbours": 1, "spins": "opposed", "J_meV": 1.5}, {"pair": "Co–Co", "distance_Å": 3.07, "neighbours": 2, "spins": "opposed", "J_meV": -40.6}, {"pair": "Co–Co", "distance_Å": 4.35, "neighbours": 4, "spins": "parallel", "J_meV": -4.1}, {"pair": "Co–Co", "distance_Å": 4.5, "neighbours": 2, "spins": "opposed", "J_meV": -26.3}, {"pair": "Co–Co", "distance_Å": 6.14, "neighbours": 6, "spins": "parallel", "J_meV": -0.9}, {"pair": "Co–Co", "distance_Å": 6.91, "neighbours": 4, "spins": "parallel", "J_meV": -3.1}, {"pair": "Co–Co", "distance_Å": 8.31, "neighbours": 2, "spins": "opposed", "J_meV": -2.7}]}, "ground_state": {"method": "r²SCAN", "program": "dft", "energy_above_hull_meV_per_atom": 248, "magnetic_order": "antiferromagnetic"}, "notes_on_the_results": {"notes": ["The state that began with all its spins parallel has lost its moments, and lies 53 meV per spin above this order in r²SCAN, which is far less than parallel spins do in the model. So its spins don't follow the model, and none of these values can be relied on.", "In this calculation it is a metal.", "All of one atom's couplings add up to: Co +114 meV. In such a sum each counts as positive where it favours this order. The model fades them out between 12 and 24 Å, and each sum is of the faded ones, though the chief couplings are given whole. In the model, parallel spins lie 151 meV per spin above this order, with the structure held.", "In the model this order is stable against every small turn, so no spiral, canting or other order lies lower.", "Moments this small change their size as they turn, which the model leaves out, so the temperatures may be wrong by a factor of two or more.", "The magnons are from linear spin-wave theory without anisotropy. The long waves' speed in the slowest direction couldn't be settled. The higher magnons would be broadened by the electrons' spin flips. The model holds these small moments at a fixed size, so its magnons may be far off.", "The response is on a k-mesh of 512 points, with a smearing of 0.1 eV. The DFT code warned that this smearing is too wide for a gap on that mesh, so the couplings may be far from those at 0 K.", "A metal's distant couplings converge slowly. In our test on 142 metals of up to 16 atoms, by the force theorem, a k-mesh 1.5 times as fine, with the couplings faded out by 36 Å, changed the mean-field temperature by a median 1%. It changed those stiffnesses and magnon speeds that we would give as values by a median 3%, and one in ten by over 14%, and it reversed the order's stability against small turns in 9 of the metals."]}, "run_times": {"this_property": ["r²SCAN single point (10 atoms, 105 k-points, spin-polarised, light settings): 13 s on 4 vCPUs (AMD EPYC).", "r²SCAN single point with exchange couplings (10 atoms, 8×8×8 k-mesh, spin-polarised): 27 min on 16 vCPUs (Intel Xeon).", "UppASD, classical Heisenberg Monte Carlo temperature scan with the model's ground state and spin waves (4 spins and 2,252 couplings per cell, supercells of some thousands of spins): 9.9 min on 2 vCPUs (Intel Xeon).", "Together these used 7.4 vCPU-hours."]}}